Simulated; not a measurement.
{"formula": "Ca5Ge2N6", "space_group": "C2/c", "property": "Seebeck coefficient against doping and temperature", "of": {"carriers": "electrons"}, "method": {"name": "Boltzmann equation at a constant relaxation time, on r²SCAN's bands with spin–orbit coupling", "program": "The DFT code and BoltzTraP2 26.3.1", "known_error": "In our only tests with gaps over 1 eV in r²SCAN, on three oxides and TiCoSb, whose gaps reach 2.2 eV, it fell short of all 14 measured coefficients, typically by a third. Our checks add no k-points between the lines that a note describes, so a value can occasionally be off by several times what they show, above all where many bands cross near an edge, as in a supercell."}, "notes": ["Each mass is that of one parabolic band with as many electrons and the same conductivity or Seebeck coefficient.", "The values without an axis are for grains of all orientations side by side. In so low a symmetry the axes are the conductivity's principal ones, which are found anew at each doping and temperature.", "While one sign of carrier conducts, the coefficient depends on how the relaxation time changes with energy, and not on its length. The second set of values has scattering in proportion to the density of states, which in doped crystals missed measurements by more, nearly always falling short, and sometimes had the wrong sign.", "Doping only moves the Fermi level in the static crystal's bands, which is crude at 10²¹ per cm³. Phonon drag and polarons are left out, and whether the crystal can be so doped or so heated isn't calculated.", "The remaining notes are on the crystal's structure and ground state.", "The gap in r²SCAN is typically 20 to 30% too narrow, by our tests."], "caution": "Some of these results are doubtful; see the notes after them.", "values": {"net_doping_per_cm3": [1e+18, 1e+19, 1e+20, 1e+21], "seebeck_coefficient_microvolt_per_K": {"300 K": [-349, -165, -47, null], "600 K": [-440, -247, -91, null], "900 K": [-498, -303, -136, null]}, "seebeck_coefficient_with_scattering_by_density_of_states_microvolt_per_K": {"300 K": [-302, -124, -24, null], "600 K": [-389, -198, -50, null], "900 K": [-440, -245, -76, null]}, "seebeck_coefficient_by_axis_microvolt_per_K": {"best conducting": {"300 K": [-349, -165, -47, null], "600 K": [-441, -248, -92, null], "900 K": [-498, -303, -134, null]}, "second": {"300 K": [-348, -164, -47, null], "600 K": [-439, -246, -90, null], "900 K": [-496, -300, -130, null]}, "third": {"300 K": [-348, -165, -47, null], "600 K": [-440, -247, -92, null], "900 K": [-502, -307, -143, null]}}, "conductivity_over_relaxation_time_1e18_per_ohm_m_s": {"300 K": [0.085, 0.83, 7.4, null], "600 K": [0.08, 0.79, 7.1, null], "900 K": [0.075, 0.74, 6.6, null]}, "conductivity_over_relaxation_time_by_axis_1e18_per_ohm_m_s": {"best conducting": {"300 K": [0.096, 0.94, 8.4, null], "600 K": [0.091, 0.9, 8.2, null], "900 K": [0.085, 0.84, 7.6, null]}, "second": {"300 K": [0.085, 0.83, 7.3, null], "600 K": [0.08, 0.79, 7.0, null], "900 K": [0.074, 0.73, 6.5, null]}, "third": {"300 K": [0.073, 0.72, 6.3, null], "600 K": [0.069, 0.68, 6.2, null], "900 K": [0.065, 0.64, 5.8, null]}}, "fermi_level_above_the_conduction_band_bottom_eV": {"300 K": [-0.04, 0.04, 0.22, null], "600 K": [-0.13, 0.0, 0.21, null], "900 K": [-0.25, -0.07, 0.18, null]}, "conductivity_mass_in_electron_masses": {"300 K": [0.33, 0.34, 0.38, null], "600 K": [0.35, 0.36, 0.4, null], "900 K": [0.38, 0.38, 0.42, null]}, "seebeck_mass_in_electron_masses": {"300 K": [0.32, 0.33, 0.34, null], "600 K": [0.33, 0.33, 0.35, null], "900 K": [0.35, 0.35, 0.38, null]}, "highest_power_factor_over_relaxation_time_1e10_W_per_m_K2_s": {"300 K": 2.3, "600 K": 8.8, "900 K": 18}, "doping_at_that_power_factor_per_cm3": {"300 K": 2e+19, "600 K": 5e+20, "900 K": 7e+20}, "seebeck_coefficient_at_that_power_factor_microvolt_per_K": {"300 K": -133, "600 K": -59, "900 K": -82}, "with_a_coefficient_of_at_least_100_microvolt_per_K": {"highest_power_factor_over_relaxation_time_1e10_W_per_m_K2_s": {"600 K": 6.3, "900 K": 13}, "doping_at_that_power_factor_per_cm3": {"600 K": 5e+19, "900 K": 2e+20}, "seebeck_coefficient_at_that_power_factor_microvolt_per_K": {"600 K": -134, "900 K": -101}}, "gap_of_these_bands_eV": 2.53}, "structure": {"cell": {"a": 10.171, "b": 6.001, "c": 12.987, "beta": 99.45}, "sites": [["Ca", "4e", 0, 0.1219, 0.25], ["Ca", "8f", 0.0753, 0.2466, 0.0055], ["Ca", "8f", 0.1513, 0.4084, 0.7157], ["Ge", "8f", 0.2199, 0.3731, 0.4201], ["N", "8f", 0.0495, 0.4587, 0.3707], ["N", "8f", 0.1522, 0.0286, 0.6553], ["N", "8f", 0.2284, 0.0482, 0.4363]], "relaxed_in": "r²SCAN", "starting_structure": "a calculated one from the Materials Project"}, "ground_state": {"method": "r²SCAN", "program": "dft", "energy_above_hull_meV_per_atom": 14, "magnetic_order": "none"}, "notes_on_the_results": {"notes": ["The bands have a gap of 2.53 eV, against a gap of 2.53 eV without spin–orbit coupling.", "The sums count the calculated bands' states within 1.2 eV of the band edges, with BoltzTraP2's limit on the Fermi function's argument (fd._FD_XMAX) set to 60. For the second set, our script finds the mean squared velocity at each energy in bins of 0.005 meV, on up to eight randomly shifted k-meshes.", "BoltzTraP2 interpolated the bands from 828 k-points that symmetry leaves distinct, and misses further points near the edges by about 1 meV. The crystal's lattice planes lie up to 12.8 Å apart, so each k-point near a band edge was put on a line of 16 across the zone, at right angles to those planes. As a check, the sums were repeated with lines of half as many, and with a Fourier series that is smoother from one line to the next, each time with other random shifts. That changes the given tables of Seebeck coefficients and conductivities by 2% or less, with a coefficient's size taken as at least 86 μV/K and at most 500.", "A null Seebeck coefficient at one doping is where the Fermi level would lie over 0.5 eV beyond the gap, which wasn't calculated.", "The highest power factor is sought among the dopings of 10¹⁷ to 10²¹ per cm³ that give the coefficient the carriers' own sign, and leave the Fermi level within 0.5 eV of the gap. At 600 and 900 K it is still rising at one of those limits. At 600 and 900 K its coefficient is under 100 μV/K in size, so the carriers' own conduction of heat would leave a poor thermoelectric.", "The remaining notes are on the crystal's structure and ground state.", "The crystal lies 14 meV per atom above another structure of this formula, one built by analogy with a form of Ca₅Si₂N₆, in space group C2/m."]}, "run_times": {"this_property": ["r²SCAN+SOC single point with band energies (26 atoms, 24 k-points, bands at 39 k-points): 4 s on one H100 GPU.", "r²SCAN+SOC single point with band energies, 6 runs (26 atoms, 24 k-points): from 60 s (bands at 41 k-points) to 2.9 min (bands at 168 k-points) on 16 vCPUs, summing to 13 min.", "BoltzTraP2, band interpolation and Boltzmann transport, 3 runs (26 atoms, 19 bands): from 15 s (420 irreducible k-points) to 46 s (828 irreducible k-points) on 4 vCPUs (AMD EPYC), summing to 90 s.", "Together these used 3.6 vCPU-hours and 4 s of an H100."]}}